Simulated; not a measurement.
{"formula": "Na2Ni2PaS4", "space_group": "C2/m", "property": "a calculation that gave no result", "of": {"calculation": "a fit to the energies of spin orders", "settings": {"transition": "Néel"}}, "method": {"name": "a fit to the energies of spin orders, for the crystal as relaxed in r²SCAN", "program": "The DFT code for the ground state"}, "notes": ["The remaining notes are on the crystal's structure and ground state.", "Few compounds of Pa have been made, so a missing competing phase is likelier than usual.", "r²SCAN's large moments can open a gap in a chalcogenide or pnictide of Fe, Co or Ni that is really a metal, as FeSe is, though a real gap may also be over twice as wide.", "r²SCAN can choose the wrong magnetic order, or give one to a crystal that really has none."], "structure": {"cell": {"a": 13.633, "b": 3.773, "c": 7.163, "beta": 111.94}, "sites": [["Na", "4i", 0.1362, 0, 0.5683], ["Ni", "4i", 0.3168, 0, 1.0024], ["Pa", "2a", 0, 0, 0], ["S", "4i", 0.2088, 0, 0.1892], ["S", "4i", 0.4816, 0, 0.2532]], "relaxed_in": "r²SCAN", "starting_structure": "a calculated one from the Alexandria database"}, "ground_state": {"method": "r²SCAN", "program": "dft", "energy_above_hull_meV_per_atom": 53, "magnetic_order": "antiferromagnetic"}, "notes_on_the_results": {"notes": ["The calculation in r²SCAN gave no ordering temperature. The couplings were to be fitted to the energies of collinear orders. 16 runs were made, in cells of up to 18 atoms, of which 5 are left out, for moments that changed their sizes or directions. The k-meshes have 54 to 108 points. That leaves too few to fix the couplings, so there are no values. Spins that turn over or change size with their order don't follow a Heisenberg model."]}, "run_times": {"this_calculation": ["r²SCAN single point, 21 runs (18 atoms, spin-polarised): from 7 s to 32 s (both of those: 60 k-points) on 16 vCPUs, summing to 5.6 min.", "r²SCAN single point, 4 runs (9 atoms, 108 k-points, spin-polarised): 9 to 16 s each on 4 vCPUs (AMD EPYC), summing to 51 s.", "Together these used 93 vCPU-minutes."]}}